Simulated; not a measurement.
{"formula": "Sc6GeTe3Se2", "space_group": "C2/m", "property": "optical response and colour of a metal", "method": {"name": "r²SCAN", "program": "dft", "known_error": "In our tests on 21 metals, its reflectance near 633 nm missed the measured one by 4 percentage points in the median, but by 19 to 28 in copper, TiN and AuAl₂, and in an earlier test by 38 in VN."}, "notes": ["The spectrum is that of independent particles, without local fields or spin–orbit coupling. The free electrons' damping isn't calculated, but taken as 0.1 eV. The transitions between bands are smeared by 0.1 eV, and their lifetimes, which would smooth peaks and dips, are left out.", "A reflectance is a flat surface's at normal incidence, and the colour is that of its mirror reflection in daylight. They and ε are means over polarisations. The film is free-standing and has that mean ε, and the sunlight is AM1.5G. The sphere is far smaller than the wavelength, and a value for a range is a mean over photon energy. The dip is the lowest clear local minimum from 390 to 750 nm, and its place is only rough.", "The lowest plasmon is taken as the first energy at which ε₁ rises through zero with an ε₂ under 2, or under 5 if that zero is sharp. The strongest peak of energy loss can lie far higher. Over 8 eV ε₁ often grazes zero, so the plasmon can be many eV wide, and another zero could have counted. Its energy hasn't been tested against measurement."], "structure": {"cell": {"a": 6.925, "b": 11.98, "c": 7.049, "beta": 109.08}, "sites": [["Sc", "4i", 0.2498, 0, 0.7835], ["Sc", "8j", 0.2326, 0.1615, 0.2151], ["Ge", "2a", 0, 0, 0], ["Te", "2d", 0, 0.5, 0.5], ["Te", "4h", 0, 0.1693, 0.5], ["Se", "4g", 0, 0.3339, 0]], "relaxed_in": "r²SCAN", "starting_structure": "a calculated one from the Alexandria database"}, "values": {"unscreened_plasma_energy_of_free_electrons_eV": 3.3, "least_unscreened_plasma_energy_over_polarisations_eV": 2.43, "polarisation_of_plasmon_and_onset": "in the direction in which the crystal conducts best", "lowest_plasmon_eV": 17.2, "interband_onset_eV": null, "reflectance_percent": {"450 nm": 30, "550 nm": 31, "633 nm": 31, "650 nm": 30}, "permittivity_at_633_nm": {"ε1": 4.7, "ε2": 7.4}, "dip_in_reflectance": {"wavelength_nm": 430, "reflectance_percent": 29}, "interband_ε2": {"0.5 eV": 23, "0.75 eV": 6.2, "1 eV": 6.5, "1.25 eV": 12, "1.5 eV": 9.1, "2 eV": 7.4, "3 eV": 6.9, "5 eV": 7.9}, "colour_CIELAB": {"L*": 63, "a*": -1, "b*": 2, "C*": 2}, "sunlight_absorbed_by_an_opaque_piece_percent": 59, "daylight_through_a_10_nm_film_percent": 48, "width_of_hyperbolic_range_eV": 0.39, "absorption_of_a_small_sphere_in_water_um2_per_um3": {"400 to 700 nm": 15, "700 to 1350 nm": 13}, "mean_interband_ε2_from_800_to_2500_nm": 9.8}, "ground_state": {"method": "r²SCAN", "program": "dft", "energy_above_hull_meV_per_atom": 14, "magnetic_order": "none"}, "notes_on_the_results": {"notes": ["The free electrons' plasma energy is 3.30 eV (3.7 along b, 3.7 along a and 2.4 perpendicular to the ab plane). The plasmon is given for light polarised in the direction in which the crystal conducts best. That polarisation's ε₁ first rises through zero at 1.37 eV, but with an ε₂ of 5.9 that is too damped to count as a plasmon. The lowest zero that is sharp, or has little loss, is the plasmon at 17.20 eV.", "Up to 8 eV, the mean ε₂ of the transitions between bands has local peaks of 12 at 1.3 eV and 10 at 4.1 eV. For light polarised in the direction in which the crystal conducts best, the ε₂ of the transitions between bands is already over 1 at 0.3 eV, the lowest energy that is looked at, so no onset is given. A clear window, in which it stays under 1 just above the plasmon, is looked for only where the plasmon lies under 5 eV.", "At 633 nm, depending on the polarisation, the reflectance runs from 28 to 34%, a contrast of 6 points.", "The absorption of a small sphere of it in water has no strong, clear peak between 0.5 and 5 eV, but rises to 47 μm² per μm³ by 5 eV. The sphere's plasmon needs ε₁ near −3.5 and a small ε₂.", "From 0.68 eV to 1.07 eV the crystal is hyperbolic: ε₁ is negative for one polarisation and positive for another, and in both larger in size than ε₂. The loss matters least at 0.86 eV, where ε is −18 + 6.8i along b and 15 + 5.5i perpendicular to the ab plane. Its lower end is set by the positive ε₁, and just beyond it ε is 4.7 + 5.0i perpendicular to the ab plane. Its upper end is set by the negative ε₁, and just beyond it ε is −5.8 + 5.8i along b."]}, "run_times": {"this_property": ["r²SCAN single point with independent-particle optics (12 atoms, 240 k-points, 189 bands, k·p interpolation between the k-points): 78 s on 16 vCPUs (AMD EPYC)."]}}